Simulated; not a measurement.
{"formula": "Sr6ZrO8", "space_group": "Fm-3m", "property": "point defect", "of": {"defect": "Zr vacancy"}, "method": {"name": "r²SCAN supercell at one k-point, searched from several starting structures in PBEsol, corrected for its size, and set against HSE06's band edges", "program": "VASP 6.6.1, with our DFT code for the band edges and the permittivity, and pydefect 0.10.1 for the correction", "known_error": "This sort of defect wasn't checked systematically, but donors' levels deeper than 0.1 eV were 0.4 eV from measured ones on average, and anion vacancies' 0.6 eV; formation energies were 0.5 eV off for Schottky and Frenkel pairs, nearly all in halides, and a like calculation of neutral oxygen vacancies was 0.8 eV off."}, "notes": ["Each charge's spin was chosen at a k-point that splits degenerate levels, and in PBEsol unless another came close there, so a higher one may be the true one. Only the nearest neighbours are listed, so longer bonds may be left out.", "The remaining notes are on the crystal's structure and ground state.", "The gap in r²SCAN is typically 20 to 30% too narrow, by our tests."], "caution": "Some of these results are doubtful; see the notes after them.", "structure": {"cell": {"a": 10.145}, "sites": [["Sr", "24d", 0, 0.25, 0.25], ["Zr", "4a", 0, 0, 0], ["O", "8c", 0.25, 0.25, 0.25], ["O", "24e", 0.211, 0, 0]], "relaxed_in": "r²SCAN", "starting_structure": "a calculated one from the Alexandria database"}, "values": {"stable_charges": null, "transition_levels": null, "formation_energy_with_fermi_level_at_valence_band_top_eV": null, "formation_energy_with_fermi_level_in_mid_gap_eV": null}, "ground_state": {"method": "r²SCAN", "program": "our DFT code", "energy_above_hull_meV_per_atom": 19, "magnetic_order": "none"}, "notes_on_the_results": {"notes": ["Charges from +4 to −4 were calculated, in a supercell of 60 atoms whose images lie 10.1 Å apart. There, at one mean-value k-point, away from Γ, VASP relaxed 58 defect structures with PBEsol, and then, with r²SCAN, the best at each charge that the defect held. A relaxation stops, often at its first step in the second functional, once it is predicted to gain under 4 meV more in the first or 8 meV in the second, and that gain is counted. One that runs out of steps may have up to 50 meV left. The size correction (after Kumagai and Oba) uses a static permittivity of 13.7.", "The band edges are HSE06's, by our DFT code, 5.3 eV apart. Aligned by the mean electrostatic potential, HSE06's valence-band top lies 0.74 eV below r²SCAN's, and its conduction-band bottom 0.24 eV above r²SCAN's, whose gap is 4.32 eV with the supercell's settings. Unless it is said below, a deep level stays put while those edges move, so its depth changes by that edge's shift.", "The defect's levels aren't settled, since at a charge of +1 a run didn't finish or didn't settle.", "The study goes on without counting those runs of the defect, so none of the numbers below is settled. That leaves no calculated state at a charge of +1, though one there may be stable. It may lie far lower, so any formation energy below may be far too high, and any charge beyond those that were calculated is a guess. As the Fermi level rises through the gap, the defect's charge goes from +3 to 0, then −1, then −2, then −3, then −4. (+3/0) isn't settled: at a charge of +1, a state that holds its electron may be missing. The charge of 0 may not be stable at all, since the state at a charge of +1 may lie lower. (0/−1) lies 1.44 eV above the valence-band top and 3.86 eV below the conduction-band bottom. (−1/−2) lies 1.45 eV above the valence-band top and 3.85 eV below the conduction-band bottom. (−2/−3) isn't settled: it comes out 1.90 eV above the valence-band top and 3.40 eV below the conduction-band bottom, but would move towards the trapped hole's level by as much as that one is too deep. The crossing (−2/−4) doesn't depend on that, and lies 2.34 eV above the valence-band top. (−3/−4) lies 2.78 eV above the valence-band top and 2.52 eV below the conduction-band bottom: its hole traps itself on a single O (one with 4 Sr neighbours). That comes from the closed shell's own orbital, counted from the band edge, which avoids the self-interaction that spreads such a carrier. This level moves with that edge, so HSE06's shift is no part of its depth.", "At a charge of −4, its 6 nearest O (at first 2.14 Å away) move about 0.55 Å outwards. At a charge of −2, with two unpaired electrons and 93% of the atoms' spin on six O, its 6 nearest O (at first 2.14 Å away) move about 0.5 Å outwards. At a charge of −1, with one unpaired electron and 83% of the atoms' spin on four O, one O atom nearby moves 2.7 Å, into the empty site, and then has 1 O at 1.49 Å. At a charge of 0, with two unpaired electrons and 78% of the atoms' spin on four O, one O atom nearby moves 1.7 Å, and then has 1 O at 1.44 Å. At a charge of +3, with one unpaired electron and 79% of the atoms' spin on four O, one O atom nearby moves 2.7 Å, into the empty site, and then has 1 O at 1.45 Å, while one other O atom moves 1.8 Å, and 4 atoms have between them formed 2 O–O bonds of 1.37 to 1.45 Å. At a charge of −3 the defect has the trapped hole. 89% of its orbital is on one O. The O's 4 bonds to Sr, of 2.47 Å, lengthen by 0.14 Å.", "Formation energy, not settled: 3.30 eV with the Fermi level in mid-gap (3.29 eV at the valence-band top and −7.16 eV at the conduction-band bottom), under the conditions of growth that favour the defect most, with a chemical potential, counted from the element at 0 K, of −9.81 eV for Zr, in equilibrium with O₂ gas at 1000 K and 1 bar, solid SrO from the Materials Project and solid SrZrO₃ from the Materials Project. Under the conditions that favour it least, it costs 9.70 eV more. Where the energy is below zero, the defect would form until it had moved the Fermi level. These energies put the crystal 19 meV per atom above its competing phases of other formulas, which is within the functional's error, so it is taken as level with them, which narrows the chemical potentials' range or fixes them.", "At a charge of −3 the defect can capture an electron from the conduction-band bottom, which frees 2.52 eV. Its luminescence isn't settled, since its levels aren't, so these numbers are only for information. The atoms then move, by 2.9 amu^½ Å in mass-weighted distance, and give 0.90 eV to phonons, so the emission peaks at 1.62 eV. Of that relaxation, 0.34 eV is the correction for the cell's size, mostly for the ions' polarisation beyond it. The motion and its forces are only those within the cell. By the forces that set off that motion, the phonons' mean energy is 36 meV, and so the Huang–Rhys factor is 25. That makes the band 0.42 eV wide at half its height in the cold, and 0.55 eV at 300 K. The two states' parabolas cross 0.72 eV up, which is the classical barrier to capture without light. Any error in HSE06's gap passes into these energies.", "At a charge of −1 at least one starting structure didn't settle, or rearranged the whole cell, and is left out. At a charge of −2 or above, the vacancy's holes can bond the anions around it in many ways. So further starting structures brought those anions together, or moved one towards the empty site. The most promising new structures, if any, were also relaxed in r²SCAN, and count where it finds them clearly lower. A still lower one isn't ruled out.", "These further numbers aren't settled. By r²SCAN's own states, at +4, +3, +2, 0, −1, −2, −3 and −4, without the trapped one, (+3/0) lies 1.06 eV above the valence-band top. With a calculated band mass of 0.61 free-electron masses, a hydrogen-like model would bind the electron at a charge of +1 by roughly 0.18 eV."]}, "run_times": {"this_property": ["Our DFT code, r²SCAN single point (15 atoms, 4×4×4 k-mesh): 7 s on 4 vCPUs (Intel Xeon 6975P-C).", "Our DFT code, HSE06 single point with band energies (15 atoms, 3×3×3 k-mesh, bands at 1 k-point): 19 s on 16 vCPUs (AMD EPYC).", "Our DFT code, r²SCAN single point with band energies (15 atoms, 4×4×4 k-mesh, bands at 4 k-points): 6 s on 4 vCPUs (Intel Xeon).", "Our DFT code, r²SCAN DFPT Γ-point phonons, permittivity and Born charges with their ground state (15 atoms, 4×4×4 k-mesh, further k-points of its own for the field's response): 73 s on 4 vCPUs (AMD EPYC 9R45).", "pydefect, finite-size charge corrections, 68 runs: 2 to 3 s each on 4 vCPUs, summing to 2.6 min.", "Its runs, timed or not, include those on the perfect crystal, and any on an element, but not those behind its hull of competing phases."]}}